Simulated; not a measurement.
{"formula": "Ca3Mg5Ag", "space_group": "P-62m", "property": "plasma frequency and Fermi velocity", "method": {"name": "r²SCAN", "program": "The DFT code and BoltzTraP2 26.3.1", "known_error": "In our tests on 28 metals, its plasma frequencies missed the measured ones by 13% in the median and were mostly too high, most of all in the magnets Fe and FeSn, at 1.7 and 2.6 times the measured."}, "notes": ["BoltzTraP2 interpolated the bands from 1176 irreducible k-points. The sums over the Fermi surface are at 300 K, without spin–orbit coupling. The plasma frequency is Drude's, unscreened. All electrons are taken to have one mean free path λ, which isn't calculated. Correlations that make electrons heavier are left out."], "structure": {"cell": {"a": 8.071, "c": 4.452}, "sites": [["Ca", "3f", 0.3976, 0, 0], ["Mg", "2d", "1/3", "2/3", 0.5], ["Mg", "3g", 0.7689, 0, 0.5], ["Ag", "1a", 0, 0, 0]], "relaxed_in": "r²SCAN", "starting_structure": "a calculated one from the Alexandria database"}, "values": {"plasma_frequency_eV": 5.16, "rms_fermi_velocity_1e5_m_per_s": 6.47, "resistivity_times_mean_free_path_1e-16_ohm_m2": 12.9, "lowest_plasma_frequency_eV": 5.0, "highest_plasma_frequency_eV": 5.46, "resistivity_times_mean_free_path_along_best_axis_1e-16_ohm_m2": 11.9, "resistivity_times_mean_free_path_along_worst_axis_1e-16_ohm_m2": 13.5}, "ground_state": {"method": "r²SCAN", "program": "dft", "energy_above_hull_meV_per_atom": 80, "magnetic_order": "none"}, "notes_on_the_results": {"notes": ["The plasma frequency is 5.00 eV in the ab plane and 5.46 along c, with a root mean square of 5.16. On their own k-mesh, these sums have 0.68 states per eV and atom at the Fermi level.", "The resistivity times λ is 13.5 × 10⁻¹⁶ Ω m² in the ab plane and 11.9 along c, with a harmonic mean of 12.9."]}, "run_times": {"this_property": ["r²SCAN single point with band energies, 2 runs (9 atoms, 225 k-points): 24 s (bands at 42 k-points) and 26 s (bands at 80 k-points) on 4 vCPUs (Intel Xeon).", "r²SCAN single point with band energies, 7 runs (9 atoms, 225 k-points): from 14 s (bands at 320 k-points) to 38 s (bands at 1,176 k-points) on 16 vCPUs (AMD EPYC), summing to 2.3 min.", "BoltzTraP2, band interpolation and Boltzmann transport, 5 runs (9 atoms, 6 bands): from 6 s (42 irreducible k-points) to 18 s (1,176 irreducible k-points) on 4 vCPUs (Intel Xeon), summing to 50 s.", "Together these used 43 vCPU-minutes."]}}